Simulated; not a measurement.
{"formula": "V3MnFe2", "space_group": "Cmmm", "property": "magnetocrystalline anisotropy and orbital moments", "method": {"name": "r²SCAN with spin–orbit coupling, in the projected form, by second variation, summed by tetrahedra, without the spins' canting", "program": "dft", "known_error": "On 20 ferromagnetic metals in our tests, given their measured structures and orders, it had the measured easy direction for 16 and the anisotropy constant within a factor of two for 10, but another order can reverse its sign. r²SCAN has no unique form for spins that can tilt. On 60 random magnets with small cells, in the DFT code but with smearing, older PAW data and coarser k-meshes, the spin–orbit part in its multicollinear form, which we trust less, differed from the projected form's by a median of 21%, and had the other sign for 6."}, "notes": ["The anisotropy field is 2K/M, the magnetic hardness is √(K/μ₀M²), and the bound on the energy product is for a coercivity as large as that field.", "The anisotropy is for 0 K, and includes the dipolar energy. We haven't tested the orbital moments against measurements.", "The remaining notes are on the crystal's structure and ground state.", "r²SCAN puts the magnetic metals Cr, Fe and Co too low in energy beside many of their compounds, so one that has been made can seem unstable, most of all where that element is among its competing phases.", "r²SCAN can give a metal moments that are too large, or that the real one lacks, and can choose the wrong order.", "r²SCAN's large moments on V made several metals' volumes over 5% too large in our tests."], "values": {"anisotropy_constant_MJ_per_m3": 0.07, "anisotropy_energy_meV_per_magnetic_atom": 0.0057, "easy_axis": "c", "hard_axis": "a", "direction_is_clear_of_the_k_point_error": true, "anisotropy_field_T": 0.65, "magnetic_hardness_parameter": 1.09, "bound_on_the_energy_product_kJ_per_m3": 15, "spin_magnetisation_T": 0.27, "orbital_moments_μB": {"spins along c": {"V1": -0.029, "V2": -0.028, "Mn": 0.012, "Fe1": 0.045, "Fe2": 0.043, "Fe3": 0.043}, "spins along b": {"V1": -0.03, "V2": -0.027, "Mn": 0.012, "Fe1": 0.045, "Fe2": 0.045, "Fe3": 0.042}}}, "structure": {"cell": {"a": 4.2, "b": 12.607, "c": 5.947}, "sites": [["V", "4k", 0, 0, 0.2519], ["V", "8n", 0, 0.3342, 0.2527], ["Mn", "4i", 0, 0.1674, 0], ["Fe", "2b", 0.5, 0, 0], ["Fe", "2c", 0.5, 0, 0.5], ["Fe", "4j", 0, 0.1661, 0.5]], "relaxed_in": "r²SCAN", "starting_structure": "a calculated one from the Alexandria database"}, "ground_state": {"method": "r²SCAN", "program": "dft", "energy_above_hull_meV_per_atom": 28, "magnetic_order": "ferrimagnetic"}, "notes_on_the_results": {"notes": ["In the calculated order, spins are opposed in all of the Fe2–V2 pairs at 2.56 Å and in all of the Fe3–V1 pairs at 2.56 Å. An element's sites are numbered as they come in the structure. The real crystal's pattern can be another.", "Spin–orbit coupling is added to the collinear state by second variation. In r²SCAN the spin moments within atomic spheres are V1 −1.69, V2 −1.75, Mn 2.95, Fe1 2.70, Fe2 2.61, Fe3 2.67 μB. The magnetic atoms are taken to be those of V1, V2, Mn, Fe1, Fe2 and Fe3.", "The easiest direction is c. Spins along b cost 0.0057 meV per magnetic atom more, and along a, the hardest, 0.0079. The barrier between the first two is K = 0.070 MJ/m³, to within about 0.011 from the k-points and how they are summed.", "In meV per magnetic atom, the energy along b less that along c is made of +0.0043 from spin–orbit coupling in second variation with smearing, +0.0018 from removing the smearing and −0.0004 from the dipolar fields between the atoms (without a sample's shape). Half the change in each element's spin–orbit energy is V +0.0012, Mn +0.0007, Fe +0.0024. That splits what two elements cause together equally between them, and would add up to the first part if second order were exact.", "Orbital moments are means over a site's atoms, projected on orthogonalised (Löwdin) atomic orbitals, in second variation, and positive where parallel to the atom's spin.", "The dipolar part is summed over the spin density of the run without spin–orbit coupling. It leaves out each atom's field on itself, taking an atom to be all the points that lie nearest to it. With touching spheres as the atoms, it would be −0.0005 meV per magnetic atom, in place of −0.0004.", "In its projected form, r²SCAN sees the spin density only along the direction that is being tested, so a tilt of the spins away from that direction has no exchange field. Symmetry lets the spins cant when they lie along some of these directions. The projected form leaves out the energy of that canting, which can exceed the whole anisotropy, and reverse its sign.", "The finest k-mesh has 2,400 points. The directions' energies are summed on it by tetrahedra, which have no smearing but converge more slowly with the k-mesh. The density, the spin and orbital moments and the elements' shares have a Gaussian smearing of 0.1 eV. The PAW data and the cutoff, of 561 eV, are the defaults of the DFT code."]}, "run_times": {"this_property": ["r²SCAN single point (12 atoms, 300 k-points, spin-polarised): 51 s on 8 vCPUs (Intel Xeon).", "NumPy and SciPy, dipolar sum over the spin density: 7 s on 8 vCPUs (Intel Xeon).", "r²SCAN single point with force-theorem magnetic anisotropy, continued from the converged state (12 atoms, 300 k-points, 2,400-point k-mesh for the non-self-consistent bands, spin-polarised): 5.8 min on 8 vCPUs (Intel Xeon).", "Together these used 54 vCPU-minutes."]}}